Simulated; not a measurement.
{"formula": "Fr(NH3)NH2", "space_group": "Pnma", "property": "spin–orbit splittings at the band edges", "method": {"name": "r²SCAN with spin–orbit coupling", "program": "dft", "known_error": "In our tests on 11 semiconductors with no atom heavier than tellurium, r²SCAN's split-off energies were typically 5% under the measured ones (in Carrier and Wei, arXiv:cond-mat/0403409), while its gaps are usually too narrow, and its spin splittings have had only one test against measurement (Sakano et al., arXiv:1205.3005)."}, "notes": ["The bands, and so the gap, were made self-consistent with spin–orbit coupling, with no atom moved.", "The crystal has an inversion, which with time reversal keeps every level twofold, so no band's spins are split.", "Coordinates of k are in the reciprocal axes of the conventional cell.", "The remaining notes are on the crystal's structure and ground state.", "Nearly all the compounds of Fr from which the hull is built are copies of like elements' compounds, so a missing competing phase is likelier than usual.", "The gap in r²SCAN is typically 20 to 30% too narrow, by our tests."], "values": {"r²SCAN_gap_without_the_coupling_eV": 2.69, "r²SCAN_gap_with_the_coupling_eV": 2.7, "valence_top_at": "near k = (0.32, 0, 0)", "conduction_bottom_at": "Γ", "valence_spin_splitting_meV": 0, "valence_spin_splitting_coefficient_α_eV_Å": 0, "conduction_spin_splitting_meV": 0, "conduction_spin_splitting_coefficient_α_eV_Å": 0}, "structure": {"cell": {"a": 7.256, "b": 5.418, "c": 10.199}, "sites": [["Fr", "4c", 0.2171, 0.25, 0.072], ["N", "4c", 0.1407, 0.25, 0.3765], ["N", "4c", 0.4909, 0.25, 0.7445], ["H", "4c", 0.1253, 0.25, 0.4762], ["H", "4c", 0.131, 0.25, 0.7538], ["H", "4c", 0.2811, 0.25, 0.3662], ["H", "8d", 0.0504, 0.5955, 0.2962]], "relaxed_in": "r²SCAN", "starting_structure": "a guess, made by putting other elements into another crystal's structure, with its cell estimated from like compounds, by learned potentials and a fit to DFT's volumes"}, "ground_state": {"method": "r²SCAN", "program": "dft", "energy_above_hull_meV_per_atom": 0, "magnetic_order": "none"}, "notes_on_the_results": {"notes": ["Without the coupling, neither edge is a threefold level that lies clear of the other bands, so no split-off energy is given."]}, "run_times": {"this_property": ["r²SCAN+SOC single point with band energies (32 atoms, 36 k-points, with a search for the band edges over many further k-points): 7.6 min on 16 vCPUs (AMD EPYC)."]}}